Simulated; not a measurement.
{"property": "formation energy and charge levels of a defect in a 2D semiconductor or insulator", "host": "monolayer HfSe₂ (1T)", "formula": "HfSe2", "defect": "the atoms of NO on a site of Se", "symbol": "NO_Se", "series": ["Groups on a site of Se, in monolayer HfSe₂, with what is put in changing", "Monolayers with NO on the site of an anion, with the host changing"], "method": "Plane-wave PAW DFT in our DFT code, on a free-standing monolayer that repeats only in its plane, with no symmetry and no vibrations. r²SCAN+rVV10 made 91 rough relaxations in a cell of 36 sites at one k-point, from different sites, remade bonds, random moves and net spins, and from the lowest neutral shapes among 120 relaxations in a learned potential. The search had no starts from the learned potential PET-MAD. In 3,051 other cases its starts gave a neutral form over 0.1 eV (4% of a typical gap) below the other first starts' in 1.0%, and such a form of another defect in 2.4%. That test covered only neutral states. r²SCAN+rVV10 relaxed the lowest few at each charge in the main cell of 108 sites at Γ, and HSE06, which has no dispersion here, relaxed the lowest few of those, and each charge's shape at the next. r²SCAN+rVV10 also tried HSE06's lowest. rev-vdW-DF2 relaxed only r²SCAN+rVV10's lowest, or failing that HSE06's. Each of these three functionals has its own lattice, which is held. Forces were brought under 0.025 eV/Å. The charges from −2 to +2 were tried. The screened hybrid is a single point on HSE06's structure. It is r²SCAN with a share of exact exchange that follows the sheet's calculated screening, from 8% at short range to 100% at long range. Spin–orbit coupling is only in the values that name it, which are single points with any moment along the normal. Each listed charge's lowest state in the main cell was tested by our DFT code's search for lower electronic states. A charged cell is corrected to a lone defect by our own form of the dielectric-slab correction (after Komsa and others, Phys. Rev. X 4, 031044), with r²SCAN+rVV10's static polarisabilities and the far atoms' potentials.", "lab_check_and_known_error": "This kind missed its lab check for levels, sites and ionisation energies, and passed it for the type of doping. The levels were measured by tunnelling in Mo and W dichalcogenides on substrates, while these sheets are free, and are themselves uncertain by 0.1 to 0.35 eV. With spin–orbit shifts added, HSE06's one-electron levels missed 21 measured depths by 0.30 eV on average (14% of the gap, against a mark of 10%), mostly by being shallower, and ordered 87% of clearly different pairs rightly. Its charge transition levels missed 12 by 0.29 eV (15%), the screened hybrid's by 0.27 (14%), and both ordered only 55% rightly. HSE06 had the measured type of doping in 24 of 26 cases, and the site, shape or spin in 10 of 14, some of them measured on thicker crystals, and two hosts' ionisation energies missed by 3% on average. Before doubtful measurements were set aside those were 25 of 29, 10 of 15 and, for three hosts, 6%. No formation energy was checked against a measurement. In r²SCAN+rVV10, and mostly in Mo and W dichalcogenides, a cell about twice as large moved formation energies and levels by 0.02 eV on average (under 1% of the mean energy or gap), though a shallow carrier's can move by 0.2. In that functional VASP repeated 49 formation energies to 0.02 eV on average (0.7% of their mean size), and 99 levels to under 0.01 eV (0.3% of the gap). In 59 cases from across this kind, a search with three times the starts found an HSE06 state that was over 0.1 eV lower (4% of a typical gap) at 10 of 195 charges, by up to 0.85 eV, though at none in a Mo or W dichalcogenide.", "definitions": "A defect counts as named while its guests stay near their sites and no other atom leaves its own by most of a bond. Other defects of the same atoms, such as swaps, weren't searched in full. Charge transition levels are thermodynamic, between the lowest shapes and spins found at each charge, and include the weakly screened energy of charging a sheet in vacuum. Of the band gaps, only the screened hybrid's and G₀W₀'s have that energy too, so a level just beyond another method's edge (a negative depth) can be inside a free sheet's gap. The screened hybrid's depths can be a few tenths of an eV too large, as its gap is mostly wider than G₀W₀'s and lacks spin–orbit coupling. A substrate or a dielectric would narrow the gap, and make donors and acceptors shallower. A carrier spreads over the cell if its mean weight on the outer half of the atoms is over 60% of that on all. A charge that is only such a carrier isn't counted, and a method that doesn't hold a charge has no value for its levels. A defect that is positive at mid-gap acts as a donor, and one that is negative as an acceptor, while a neutral one may still be a deep trap. There two charges are given where a level lies within 0.1 eV, and a neutral defect's spread carrier counts as given up. The screening length is 2π times the in-plane polarisability. One-electron levels are Kohn–Sham eigenvalues above that method's valence band, aligned by the far atoms with no charge correction. They're among the ten bands on either side of the last filled one, less those that spread over the cell. Without spin or spin–orbit coupling each holds two electrons. HSE06's solid reservoirs have r²SCAN+rVV10's cells, which are scaled to its own minimum unless they hold layers, chains or molecules. In a limit that is rich in one of the host's elements, the monolayer sets the other's, and no further compound is considered. A method in which the monolayer is unstable against its elements has no such limits. Heights count from the bent sheet, and nearest atoms are in Å from the defect's middle, with z along the normal. Moments are Hirshfeld's. A small v is a vacancy.", "notes": ["At the charge +2, r²SCAN+rVV10 didn't hold a further hole at the defect.", "In r²SCAN+rVV10 the level to the charge +1 lies well inside the valence band, and isn't listed.", "At the charge -2, r²SCAN+rVV10 didn't hold a further electron at the defect."], "host_values": {"lattice_constants_Å": {"HSE06": [3.771], "r²SCAN+rVV10": [3.755], "rev-vdW-DF2": [3.75]}, "bonds_in_HSE06_Å": {"Hf–Se": [2.68]}, "band_gap_eV": {"HSE06": 1.36, "screened hybrid": 2.06, "r²SCAN+rVV10": 0.95, "rev-vdW-DF2": 0.57, "r²SCAN+rVV10 with spin–orbit coupling": 0.78, "G₀W₀ from r²SCAN, on HSE06's structure": 2.03}, "valence_band_from_the_vacuum_eV": {"HSE06": -6.14, "screened hybrid": -6.49, "r²SCAN+rVV10": -5.9, "rev-vdW-DF2": -5.69, "r²SCAN+rVV10 with spin–orbit coupling": -5.71}, "static_screening_length_in_r²SCAN+rVV10_Å": 133.8, "formation_energy_eV_per_formula_unit": {"HSE06": -4.65, "r²SCAN+rVV10": -4.4, "rev-vdW-DF2": -3.82}}, "formation_energy_when_neutral_eV": {"caution": "Some of these results are doubtful; see the notes after them.", "from N₂ gas, O₂ gas and solid Se (P3_121)": {"HSE06": -1.28, "r²SCAN+rVV10": -2.03, "rev-vdW-DF2": -2.47}, "on the two limits": "They are lower bounds, since a guest's own compounds with the host's elements may form first, which can raise them by several eV.", "Hf-rich, with N from N₂ gas and O from O₂ gas": {"HSE06": -3.61, "r²SCAN+rVV10": -4.23, "rev-vdW-DF2": -4.38}, "Se-rich, with N from N₂ gas and O from O₂ gas": {"HSE06": -1.28, "r²SCAN+rVV10": -2.03, "rev-vdW-DF2": -2.47}, "notes_on_the_results": {"caution": ["A carrier spreads over the cell, so this value depends on the cell's size. In r²SCAN+rVV10 it moves by +0.30 eV from Γ to the zone's boundary."]}}, "charge_with_the_Fermi_level_at_mid_gap": {"HSE06": "-1", "screened hybrid": "-1", "r²SCAN+rVV10": "-1", "rev-vdW-DF2": "-1"}, "charges_stable_within_the_gap": {"HSE06": [0, -1], "screened hybrid": [0, -1]}, "charge_transition_levels": [{"transition": "(0/-1)", "caution": "Some of these results are doubtful; see the notes after them.", "from_the_vacuum_eV": {"HSE06": -5.97, "screened hybrid": -5.99, "r²SCAN+rVV10": -5.76, "rev-vdW-DF2": -5.56, "r²SCAN+rVV10 with spin–orbit coupling": -5.59}, "above_the_valence_band_eV": {"HSE06": 0.17, "screened hybrid": 0.5, "r²SCAN+rVV10": 0.14, "rev-vdW-DF2": 0.13, "r²SCAN+rVV10 with spin–orbit coupling": 0.12}, "below_the_conduction_band_eV": {"HSE06": 1.19, "screened hybrid": 1.56, "r²SCAN+rVV10": 0.82, "rev-vdW-DF2": 0.43, "r²SCAN+rVV10 with spin–orbit coupling": 0.66}, "notes_on_the_results": {"caution": ["A carrier spreads over the cell, so this is a shallow, band-like level whose depth is mostly set by the cell's size, above all in the screened hybrid. In r²SCAN+rVV10 it moves by -0.18 eV from Γ to the zone's boundary."]}}], "agreement_of_the_methods": "HSE06, r²SCAN+rVV10 and rev-vdW-DF2 agree on the sign of the formation energy from the elements, and span 1.19 eV, or 48% of the largest. HSE06, screened hybrid, r²SCAN+rVV10 and rev-vdW-DF2 agree on its charge at mid-gap. From the vacuum, the 4 functionals' (0/-1) levels span 0.43 eV, or 32% of HSE06's gap.", "states": [{"charge": 0, "method": "HSE06", "net_spin_μB": 1, "structure": "One N lies 0.75 Å from the sheet's middle plane, bridging two atoms, with 1 Se at 1.86 Å and 3 Hf at 2.04 and 2.18 (×2) Å. One O lies 1.03 Å inwards from a site of Se, with 3 Hf at 2.06 and 2.11 (×2) Å. Of the host's atoms, these have drawn together: Hf–Hf from 3.77 to 3.24 Å. Of the host's atoms, these have drawn apart: Hf–Se from 2.68 to 3.78 Å. The sheet bends by 0.3 Å across the cell.", "Bader_charges_e": ["N -1.55", "O -1.35"], "holes_spread_over_the_cell": 1, "one_electron_levels_in_the_gap_eV": {"HSE06": [], "r²SCAN+rVV10 with spin–orbit coupling": []}, "nearest_atoms": ["N -1.09 -0.63 -0.93", "O 1.09 0.63 0.28", "Se -0.31 -0.18 -2.57", "Hf -2.59 -1.50 0.14", "Hf 2.81 1.62 -0.26", "Hf 0.91 -1.34 -0.45", "Hf -0.71 1.46 -0.45", "Se 1.15 2.96 -1.87", "Se 3.14 -0.48 -1.87", "Se -0.63 -2.60 1.51", "Se -2.56 0.75 1.51", "Se -4.56 -0.53 -1.50", "Se -2.73 -3.68 -1.50", "Se -0.76 3.68 1.30", "Se 2.81 -2.49 1.30", "Se 4.72 0.64 1.39", "Se 2.92 3.77 1.39", "Se -2.74 2.75 -1.73", "Se 1.01 -3.74 -1.73"], "next_states_found": [{"higher_by_eV": {"HSE06": 0.22}, "net_spin_μB": 1, "structure": "One N lies 0.67 Å from the sheet's middle plane, bridging two atoms, with 1 Se at 1.87 Å and 3 Hf at 2.05, 2.17 and 2.23 Å. One O lies 1.08 Å inwards from a site of Se, with 3 Hf at 2.08 (×2) and 2.18 Å. Of the host's atoms, these have drawn together: Hf–Hf from 3.77 to 3.37 Å. Of the host's atoms, these have drawn apart: Hf–Se from 2.68 to 3.80 Å. The sheet bends by 0.3 Å across the cell."}]}, {"charge": -1, "method": "HSE06", "net_spin_μB": 0, "structure": "One N lies 0.74 Å from the sheet's middle plane, bridging two atoms, with 1 Se at 1.86 Å and 3 Hf at 2.05 and 2.18 (×2) Å. One O lies 1.03 Å inwards from a site of Se, with 3 Hf at 2.06 and 2.11 (×2) Å. Of the host's atoms, these have drawn together: Hf–Hf from 3.77 to 3.24 Å. Of the host's atoms, these have drawn apart: Hf–Se from 2.68 to 3.78 Å. The sheet bends by 0.3 Å across the cell.", "Bader_charges_e": ["N -1.54", "O -1.35"], "one_electron_levels_in_the_gap_eV": {"HSE06": [], "r²SCAN+rVV10 with spin–orbit coupling": []}, "charge_correction_eV": 0.43, "nearest_atoms": ["N -1.09 -0.63 -0.93", "O 1.09 0.63 0.28", "Se -0.32 -0.19 -2.56", "Hf -2.59 -1.50 0.16", "Hf 2.81 1.62 -0.26", "Hf -0.71 1.46 -0.45", "Hf 0.91 -1.34 -0.45", "Se 3.13 -0.48 -1.87", "Se 1.15 2.95 -1.87", "Se -2.56 0.76 1.52", "Se -0.62 -2.59 1.52", "Se -4.55 -0.53 -1.49", "Se -2.73 -3.68 -1.49", "Se -0.75 3.69 1.30", "Se 2.82 -2.50 1.30", "Se 2.92 3.76 1.39", "Se 4.72 0.64 1.39", "Se -2.74 2.74 -1.73", "Se 1.01 -3.74 -1.73"], "next_states_found": [{"higher_by_eV": {"HSE06": 0.23}, "net_spin_μB": 0, "structure": "One N lies 0.66 Å from the sheet's middle plane, bridging two atoms, with 1 Se at 1.87 Å and 3 Hf at 2.06, 2.17 and 2.23 Å. One O lies 1.09 Å inwards from a site of Se, with 3 Hf at 2.08 (×2) and 2.17 Å. Of the host's atoms, these have drawn together: Hf–Hf from 3.77 to 3.37 Å. Of the host's atoms, these have drawn apart: Hf–Se from 2.68 to 3.80 Å. The sheet bends by 0.3 Å across the cell."}]}], "lowest_neutral_shapes_of_the_search": [{"method": "r²SCAN+rVV10, roughly, in the small cell", "above_the_lowest_eV": 0.0, "net_spin_μB": 1, "structure": "One N lies 0.68 Å from the sheet's middle plane, in line with a site of Se along the normal, with 1 Se at 1.87 Å and 3 Hf at 2.05 and 2.19 (×2) Å. One O lies 0.97 Å inwards from a site of Se, with 3 Hf at 2.07 and 2.11 (×2) Å. Of the host's atoms, these have drawn together: Hf–Hf from 3.75 to 3.25 Å. Of the host's atoms, these have drawn apart: Hf–Se from 2.67 to 3.76 Å. The sheet bends by 0.1 Å across the cell."}, {"method": "r²SCAN+rVV10, roughly, in the small cell", "above_the_lowest_eV": 0.25, "net_spin_μB": 1, "structure": "One N lies 0.73 Å from the sheet's middle plane, bridging two atoms, with 1 Se at 1.86 Å and 3 Hf at 2.07, 2.19 and 2.23 Å. One O lies 1.01 Å inwards from a site of Se, with 3 Hf at 2.08 (×2) and 2.17 Å. Of the host's atoms, these have drawn apart: Hf–Se from 2.67 to 3.80 Å."}, {"method": "r²SCAN+rVV10, roughly, in the small cell", "above_the_lowest_eV": 1.17, "net_spin_μB": 1, "structure": "One N lies 0.89 Å inwards and 0.12 Å sideways from a site of Se, with 3 Hf at 2.03 Å. One O lies 1.13 Å from the sheet's middle plane, in a hollow, with 1 Se at 1.93 Å and 2 Hf at 2.05 and 2.12 Å. Of the host's atoms, these have drawn together: Hf–Hf from 3.75 to 3.30 Å, Hf–Hf from 3.75 to 3.33 Å and Hf–Hf from 3.75 to 3.36 Å. Of the host's atoms, these have drawn apart: Hf–Se from 2.67 to 3.71 Å."}, {"method": "r²SCAN+rVV10, roughly, in the small cell", "above_the_lowest_eV": 1.64, "net_spin_μB": 1, "structure": "One N lies 0.79 Å inwards and 0.27 Å sideways from a site of Se, with 1 O at 1.41 Å and 3 Hf at 1.99 and 2.19 (×2) Å. One O lies 0.07 Å inwards and 0.93 Å sideways from a site of Se, with 1 N at 1.41 Å and 2 Hf at 2.15 Å. Of the host's atoms, these have drawn together: Hf–Hf from 3.75 to 3.35 Å."}], "run_times": ["r²SCAN+rVV10 single point in our DFT code (36 atoms): 17 s on 4 vCPUs (AMD EPYC).", "r²SCAN+rVV10 rough relaxations of the search, up to eight in turn, in our DFT code, 15 runs (37 atoms): 230 to 1,377 s each on 4 vCPUs (AMD EPYC 9755).", "relaxations with a learned potential, and not DFT (37 atoms): 3 s on one shared H100.", "r²SCAN+rVV10 single point in our DFT code, 4 runs (108 to 109 atoms): 94 to 432 s each on 16 vCPUs (AMD EPYC, AMD EPYC 9755).", "r²SCAN+rVV10 relaxation in our DFT code, 9 runs (109 atoms): 231 to 2,875 s each on 16 vCPUs (AMD EPYC 9755, Intel Xeon 6975P-C).", "HSE06 single point in our DFT code (108 atoms): 19 s on one H100.", "HSE06 relaxation in our DFT code, 5 runs (109 atoms): 20 to 41 s each on one H100.", "HSE06 search for a lower electronic state in our DFT code, 2 runs (109 atoms): 89 to 102 s each on one H100.", "r²SCAN+rVV10 search for a lower electronic state in our DFT code (109 atoms): 950 s on 16 vCPUs (AMD EPYC 9755).", "screened hybrid single point in our DFT code (108 atoms): 45 s on one H200.", "screened hybrid single point with a search for a lower electronic state in our DFT code, 2 runs (109 atoms): 95 to 275 s each on one H100.", "rev-vdW-DF2 single point in our DFT code (108 atoms): 130 s on 16 vCPUs (AMD EPYC).", "rev-vdW-DF2 relaxation with a search for a lower electronic state in our DFT code, 2 runs (109 atoms): 290 to 670 s each on 16 vCPUs (AMD EPYC 9755).", "r²SCAN+rVV10 spin–orbit single point in our DFT code (108 atoms): 25 s on one H200.", "r²SCAN+rVV10 spin–orbit single point with a search for a lower electronic state in our DFT code, 2 runs (109 atoms): 32 to 80 s each on one H100.", "r²SCAN+rVV10 search for a lower electronic state in our DFT code, in which at least one calculation stopped for want of memory (109 atoms): 601 s on 16 vCPUs (AMD EPYC 9755).", "r²SCAN+rVV10 search for a lower electronic state in our DFT code (109 atoms): 22 s on one H100."]}